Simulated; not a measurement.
{"formula": "Hf6N", "space_group": "P-31m", "property": "shifts of the vibrations at Γ with pressure", "method": {"name": "harmonic modes at Γ, from force constants by perturbation theory in r²SCAN, in cells with 2% less and more volume, with the shape and atoms relaxed", "program": "The DFT code, with our own scripts for the modes and their slopes", "known_error": "In our only test on a metal, Sb, the slope was nearly twice the measured one, while in 14 insulators without moments, half of 62 measured slopes, all under 10 cm⁻¹ per GPa, were met within 0.4."}, "notes": ["A Grüneisen parameter is −d ln ν/d ln V, and a slope is that times the frequency over the bulk modulus, both at zero pressure and 0 K.", "In our tests, two codes' Grüneisen parameters differed by up to 0.15 for lines above 170 cm⁻¹, and mostly by up to 0.4 for those from 90 to 150, and none under 90 was compared. For a line near 90 cm⁻¹ that pressure softens fast, they were −5.9 and −4.4.", "In our tests on 20 non-magnetic metals in r²SCAN, 1.5 times the k-points along each axis changed the highest line's Grüneisen parameter by 3% or less in 18, and by 10 and 14% in the other two.", "The k-points can move a metal's low modes far: in our tests a denser mesh raised one by half in one metal, and made a large imaginary one real in another.", "The values leave out spin–orbit coupling."], "caution": "Some of these results are doubtful; see the notes after them.", "structure": {"cell": {"a": 5.569, "c": 5.122}, "sites": [["Hf", "6k", 0.327, 0, 0.2535], ["N", "1a", 0, 0, 0]], "relaxed_in": "r²SCAN", "starting_structure": "a calculated one, made by putting other elements into a structure from the Materials Project or the Crystallography Open Database and relaxing it with the learned potential PET-OMat"}, "values": {"highest_mode_slope_cm-1_per_GPa": 4.5, "highest_mode_gruneisen_parameter": 1.23, "least_gruneisen_parameter_of_modes_from_50_cm-1": 0.6, "modes": [{"frequency_cm-1": 97, "symmetry": "Eg", "allowed_in": "Raman", "gruneisen_parameter": 0.7, "slope_cm-1_per_GPa": 0.5, "kinetic_energy_and_motion": "Hf 100%; turns Hf₆N groups"}, {"frequency_cm-1": 103, "symmetry": "Eg", "allowed_in": "Raman", "gruneisen_parameter": 0.9, "slope_cm-1_per_GPa": 0.7, "kinetic_energy_and_motion": "Hf 100%; bends Hf₆N groups"}, {"frequency_cm-1": 108, "symmetry": "Eu", "allowed_in": "infrared", "gruneisen_parameter": 0.6, "slope_cm-1_per_GPa": 0.5, "kinetic_energy_and_motion": "Hf 98%; bends Hf₆N groups"}, {"frequency_cm-1": 117, "symmetry": "A1g", "allowed_in": "Raman", "gruneisen_parameter": 2.9, "slope_cm-1_per_GPa": 2.5, "kinetic_energy_and_motion": "Hf 100%; bends Hf₆N groups"}, {"frequency_cm-1": 125, "symmetry": "A2g", "allowed_in": "neither Raman nor infrared", "gruneisen_parameter": 1.4, "slope_cm-1_per_GPa": 1.3, "kinetic_energy_and_motion": "Hf 100%; turns Hf₆N groups"}, {"frequency_cm-1": 130, "symmetry": "Eu", "allowed_in": "infrared", "gruneisen_parameter": 1.6, "slope_cm-1_per_GPa": 1.6, "kinetic_energy_and_motion": "Hf 100%; bends Hf₆N groups"}, {"frequency_cm-1": 134, "symmetry": "Eg", "allowed_in": "Raman", "gruneisen_parameter": 2.1, "slope_cm-1_per_GPa": 2.1, "kinetic_energy_and_motion": "Hf 100%; stretches Hf–N antisymmetrically"}, {"frequency_cm-1": 147, "symmetry": "A1u", "allowed_in": "neither Raman nor infrared", "gruneisen_parameter": 1.7, "slope_cm-1_per_GPa": 1.9, "kinetic_energy_and_motion": "Hf 100%; bends Hf₆N groups"}, {"frequency_cm-1": 158, "symmetry": "A2u", "allowed_in": "infrared", "gruneisen_parameter": 0.8, "slope_cm-1_per_GPa": 1.0, "kinetic_energy_and_motion": "Hf 99%; bends Hf₆N groups"}, {"frequency_cm-1": 192, "symmetry": "A1g", "allowed_in": "Raman", "gruneisen_parameter": 1.11, "slope_cm-1_per_GPa": 1.6, "kinetic_energy_and_motion": "Hf 100%; stretches Hf–N symmetrically"}, {"frequency_cm-1": 487, "symmetry": "A2u", "allowed_in": "infrared", "gruneisen_parameter": 1.17, "slope_cm-1_per_GPa": 4.3, "kinetic_energy_and_motion": "N 98%; stretches Hf–N antisymmetrically"}, {"frequency_cm-1": 492, "symmetry": "Eu", "allowed_in": "infrared", "gruneisen_parameter": 1.23, "slope_cm-1_per_GPa": 4.5, "kinetic_energy_and_motion": "N 97%; stretches Hf–N antisymmetrically"}], "bulk_modulus_GPa": 133, "percent_change_of_axes_for_1_percent_of_volume": {"a": 0.34, "c": 0.31}}, "ground_state": {"method": "r²SCAN", "program": "dft", "energy_above_hull_meV_per_atom": 11, "magnetic_order": "none"}, "notes_on_the_results": {"notes": ["If it's really a metal, free electrons largely hide the infrared lines.", "A separate calculation of its harmonic spectrum, by frozen waves, found no imaginary mode at its own wavevectors.", "The remaining notes are on the crystal's structure and ground state.", "The crystal lies 11 meV per atom above another structure of this formula, one from OQMD in space group P-31c."]}, "run_times": {"this_property": ["r²SCAN relaxation in a fixed cell, 7 runs (7 atoms, 768 k-points): from 17 s (2 steps) to 37 s (4 steps) on 16 vCPUs (Intel Xeon), summing to 2.9 min.", "r²SCAN DFPT Γ-point phonons with their ground state, 3 runs (7 atoms, 768 k-points): 20 to 24 min each on 16 vCPUs (Intel Xeon), summing to 66 min.", "Together these used 18 vCPU-hours."]}}